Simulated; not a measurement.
{"formula": "Sr2ErCu2GaO7", "space_group": "Ima2", "property": "refractive index and optical absorption", "method": {"name": "r²SCAN by independent particles, moved to HSE06's gap, without excitons, local fields, phonons or spin–orbit coupling", "program": "our DFT code", "known_error": "We have no test on magnets or with 4f electrons held in the core, and in our tests on 54 other crystals with direct gaps over 1.2 eV, it missed the refractive index measured below the gap by 3% on average."}, "notes": ["The onsets share the error of HSE06's gap. In our tests on nine magnetic oxides of copper, HSE06's gap was always wider than the measured one, by 1.4 eV on average.", "Coordinates of k are in the reciprocal axes of the conventional cell.", "The remaining notes are on the crystal's structure and ground state.", "Er is calculated as trivalent, with its 4f electrons held in the core, so their moment and levels are left out. Its PAW file is pslibrary's, regenerated with an added f projector that was set by agreement with VASP.", "r²SCAN can choose the wrong magnetic order, or give one to a crystal that really has none."], "caution": "Some of these results are doubtful; see the notes after them.", "values": {"refractive_index_at_long_wavelengths": 2.1, "electronic_permittivity": 4.41, "refractive_index_at_589_nm": 2.22, "refractive_index_at_589_nm_by_polarisation": {"along a": 1.93, "along b": 2.36, "along c": 2.34}, "birefringence_at_long_wavelengths": 0.312, "birefringence_at_589_nm": 0.434, "abbe_number": 10, "onset_of_direct_absorption_at_1_per_μm_eV": 3.55, "onset_above_band_gap_eV": 0.74, "onset_of_direct_absorption_at_10_per_μm_eV": 3.58, "direct_absorption_at_589_nm_per_μm": 0, "efficiency_of_an_ideal_solar_cell_0.5_μm_thick_by_direct_absorption_percent": 0.8}, "structure": {"cell": {"a": 22.885, "b": 5.44, "c": 5.352}, "sites": [["Sr", "8c", 0.1504, 0.0147, 0], ["Er", "4a", 0, 0, 0.002], ["Cu", "8c", 0.0699, 0.5007, 0.0033], ["Ga", "4b", 0.25, 0.5698, 0.959], ["O", "4b", 0.25, 0.615, 0.6074], ["O", "8c", 0.061, 0.2401, 0.2436], ["O", "8c", 0.0631, 0.7599, 0.7635], ["O", "8c", 0.1757, 0.04, 0.5232]], "relaxed_in": "r²SCAN", "starting_structure": "a calculated one from the Materials Project"}, "ground_state": {"method": "r²SCAN", "program": "our DFT code", "energy_above_hull_meV_per_atom": 2, "magnetic_order_without_4f_moments": "antiferromagnetic"}, "notes_on_the_results": {"notes": ["Every transition is moved up by 2.28 eV, which makes the least direct gap 3.55 eV, as in HSE06. The band gap in HSE06 is 2.82 eV, and without phonons nothing is absorbed between the two.", "The transition across r²SCAN's least direct gap, at the zone-boundary point k = (0, 0.5, 0.5), is weak: its Kane energy 2|p|²/m is 0.07 eV, as a mean over polarisations (0.18 along a, 0.00 along b and 0.01 along c). No transition at that point up to 3.0 eV higher has a mean Kane energy of 1 eV. But absorption is strong just above that gap, so the transition across the least direct gap doesn't describe the edge.", "Up to 11 eV, the mean ε₂, smoothed, has a peak of 12 at 3.7 eV.", "Sunlight (AM1.5G) offers 3.0 mA/cm² above the band gap of 2.82 eV, of which a film 500 nm thick on a mirror, with no reflection at its front, absorbs 0.4 by direct transitions. With only the radiative loss of a perfect absorber with that gap, a film's efficiency would be 0.8%. With so indirect a gap a real film also absorbs with a phonon's help, as silicon does, and could be far more efficient. That is as uncertain as the absorption near the edge.", "The shift exceeds the gap that it corrects, so the strength of the absorption near the edge is uncertain. Where that absorption is strong, the index is uncertain too, even at long wavelengths. In a magnet one shift for all transitions is crude, and those within an ion's own shell, which colour many such crystals, are missing. The 4f electrons of Er are held in the core, so every transition from or to them is missing, and the real crystal can absorb light below these onsets.", "The remaining notes are on the crystal's structure and ground state.", "Without a U, the gap in r²SCAN of a compound with moments on an open d shell can be several times too narrow."]}, "run_times": {"this_property": ["Our DFT code, HSE06 single point with band energies (26 atoms, 25 k-points, bands at 5 k-points, spin-polarised): 26 min on 16 vCPUs (AMD EPYC).", "Our DFT code, r²SCAN single point with independent-particle optics, 2 runs (26 atoms, 147 k-points, spin-polarised): 2.9 min (1 k-point for the optics, 63 empty bands) and 70 min (104 empty bands) on 16 vCPUs (AMD EPYC).", "Together these used 26 vCPU-hours."]}}